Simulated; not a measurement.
{"formula": "CmAs", "space_group": "Fm-3m", "property": "magnetic ground state among collinear orders", "method": {"name": "r²SCAN+rVV10", "program": "dft", "known_error": "On compounds of Ce, Yb and the actinides in our tests, it told rightly whether a magnet has a net moment or is an antiferromagnet in 29 of 41, and gave moments to 30 of 43 that have no magnetic order."}, "notes": ["The moments are spins alone, and a site's is that within a sphere whose radius is about 0.4 of its atom's shortest bond.", "The values with spin–orbit coupling rest on a further run, with no atom moved and the spins started along c. All the others leave it out.", "The polarisation is averaged over about 0.1 eV.", "Nearly all the compounds of Cm from which the hull is built are copies of like elements' compounds, so a missing competing phase is likelier than usual."], "caution": "Some of these results are doubtful; see the notes after them.", "structure": {"cell": {"a": 5.908}, "sites": [["Cm", "4a", 0, 0, 0], ["As", "4b", 0.5, 0.5, 0.5]], "relaxed_in": "r²SCAN+rVV10", "starting_structure": "a measured one from the Crystallography Open Database"}, "values": {"magnetic_order": "ferromagnetic", "kind_of_order_is_decided_in_this_method": true, "net_moment_μB_per_formula_unit": 7.0, "magnetisation_T": 1.58, "site_moments_μB": {"Cm": 6.8, "As": -0.12}, "spin_polarisation_at_fermi_level_percent": 70, "with_spin_orbit": {"sizes_of_spin_moments_μB": {"Cm": 6.62}, "net_spin_moment_μB_per_formula_unit": 6.83}, "without_it_on_the_same_k_points": {"sizes_of_spin_moments_μB": {"Cm": 6.8}, "net_spin_moment_μB_per_formula_unit": 7.0}, "list_of_orders": [{"order": "parallel spins", "energy_meV_per_magnetic_atom": 0}, {"order": "spins opposed in 1/3 of the Cm–Cm pairs at 4.18 Å and 1/3 at 5.91 Å", "energy_meV_per_magnetic_atom": 10.1}, {"order": "spins opposed in 2/3 of the Cm–Cm pairs at 4.18 Å and none at 5.91 Å", "energy_meV_per_magnetic_atom": 15.6}, {"order": "spins opposed in half of the Cm–Cm pairs at 4.18 Å and all at 5.91 Å", "energy_meV_per_magnetic_atom": 17.8}]}, "ground_state": {"method": "r²SCAN+rVV10", "program": "dft", "energy_above_hull_meV_per_atom": 0}, "notes_on_the_results": {"notes": ["By their coarse meshes of k-points, the list's energies can be several meV off.", "This is the lowest state found from five collinear starts. The list's distances and energies, per Cm, are from rougher runs with fewer k-points, on the structure relaxed from parallel spins. With the two compared states relaxed and with the full k-points, the best other state of short period lies 14.8 meV per Cm higher. An order that turns over less often, as with two layers up and two down, lies closer to parallel spins, at +9.8 meV per Cm with the full k-points, but isn't counted as the best other state. The list leaves out further states, from +23 up.", "The minority spin has a gap of 0.75 eV, with the Fermi level within 0.05 eV of its upper edge.", "r²SCAN+rVV10 can choose the wrong magnetic order in a metal."]}}